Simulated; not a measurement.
{"formula": "YTi2TaO8", "space_group": "C2/m", "property": "electric field gradients and quadrupole couplings", "method": {"name": "r²SCAN", "program": "dft", "known_error": "In our tests on 74 crystals, 83 quadrupole couplings of various elements lay typically 10% from the measured ones, and within 25% four times in five, though small ones can be far off."}, "notes": ["The gradients are for atoms at rest. Vzz is the tensor's principal value of largest size. A coupling is the size of eQVzz/h, for the isotope's tabulated quadrupole moment Q (Stone, IAEA, INDC(NDS)-0833, 2021). A site's number counts its element's sites in the structure's order.", "Spin–orbit coupling is left out, which can move the gradients at and beside Ta. In our tests it moved some heavy elements' by next to nothing, and Bi's in Bi₂Se₃ by over half.", "The remaining notes are on the crystal's structure and ground state.", "The gap in r²SCAN is typically 20 to 30% too narrow, by our tests."], "caution": "Some of these results are doubtful; see the notes after them.", "structure": {"cell": {"a": 6.847, "b": 6.554, "c": 6.383, "beta": 91.8}, "sites": [["Y", "2a", 0, 0, 0], ["Ti", "4i", 0.4675, 0, 0.7521], ["Ta", "2c", 0, 0, 0.5], ["O", "4i", 0.296, 0, 0.5141], ["O", "4i", 0.3232, 0, 0.9866], ["O", "8j", 0.001, 0.2073, 0.7235]], "relaxed_in": "r²SCAN", "starting_structure": "a calculated one from the Alexandria database"}, "values": {"sites": {"Y": {"Vzz_1e21_V_per_m2": 7.67, "asymmetry": 0.97}, "Ti": {"Vzz_1e21_V_per_m2": 6.19, "asymmetry": 0.32, "Vzz_axis": "at 50° to its shortest bond (to O)", "isotope": "49Ti", "quadrupole_coupling_size_MHz": 36.9, "highest_NQR_line_MHz": 7.84}, "Ta": {"Vzz_1e21_V_per_m2": 16.0, "asymmetry": 0.11, "isotope": "181Ta", "quadrupole_coupling_size_MHz": 1226, "highest_NQR_line_MHz": 262}, "O1": {"Vzz_1e21_V_per_m2": -4.29, "asymmetry": 0.3, "isotope": "17O", "quadrupole_coupling_size_MHz": 2.65, "highest_NQR_line_MHz": 0.783}, "O2": {"Vzz_1e21_V_per_m2": 1.92, "asymmetry": 0.07, "isotope": "17O", "quadrupole_coupling_size_MHz": 1.19, "highest_NQR_line_MHz": 0.356}, "O3": {"Vzz_1e21_V_per_m2": 2.83, "asymmetry": 0.1, "isotope": "17O", "quadrupole_coupling_size_MHz": 1.75, "highest_NQR_line_MHz": 0.524}}}, "ground_state": {"method": "r²SCAN", "program": "dft", "energy_above_hull_meV_per_atom": 98, "magnetic_order": "none"}, "notes_on_the_results": {"notes": ["Where the asymmetry is near 1, Vzz's sign and axis say little."]}, "run_times": {"this_property": ["r²SCAN single point with electric field gradients (12 atoms, 256 k-points): 19 s on 4 vCPUs (AMD EPYC)."]}}